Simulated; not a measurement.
{"formula": "SrAgScSe3", "space_group": "Pnma", "property": "point defect", "of": {"defect": "Sc vacancy"}, "method": {"name": "HSE06 supercell at one k-point, with the atoms held where r²SCAN left them after a search in PBEsol, and corrected for its size", "program": "VASP 6.6.1, with our DFT code for the band gap and the permittivities, and pydefect 0.10.1 for the correction"}, "notes": ["At a charge of −1 or above, the vacancy's holes can bond the anions around it in many ways. So further starting structures brought those anions together, or moved one towards the empty site. The most promising new structures, if any, were also relaxed in r²SCAN, and count where it finds them clearly lower. A still lower one isn't ruled out.", "The remaining notes are on the crystal's structure and ground state.", "r²SCAN puts Cu's and Ag's filled d levels too high, so such a compound's gap is typically 0.6 to 1.1 eV too narrow, and can close."], "caution": "Some of these results are doubtful; see the notes after them.", "structure": {"cell": {"a": 13.66, "b": 4.068, "c": 10.499}, "sites": [["Ag", "4c", 0.0043, 0.25, 0.0917], ["Sr", "4c", 0.2692, 0.25, 0.5481], ["Sc", "4c", 0.4857, 0.25, 0.8328], ["Se", "4c", 0.1181, 0.25, 0.8651], ["Se", "4c", 0.1427, 0.25, 0.2622], ["Se", "4c", 0.4017, 0.25, 0.0657]], "relaxed_in": "r²SCAN", "starting_structure": "a calculated one from the Open Quantum Materials Database"}, "values": {"host_band_gap_eV": 1.7, "stable_charges": null, "transition_levels": [{"charges": "+1/0", "above_valence_band_eV": null, "below_conduction_band_eV": null}, {"charges": "0/-1", "above_valence_band_eV": null, "below_conduction_band_eV": null}, {"charges": "-1/-3", "above_valence_band_eV": null, "below_conduction_band_eV": null}]}, "ground_state": {"method": "r²SCAN", "program": "our DFT code", "energy_above_hull_meV_per_atom": 16, "magnetic_order": "none"}, "notes_on_the_results": {"notes": ["Charges from +1 to −3 were calculated, in a supercell of 72 atoms whose images lie 10.5 Å apart. There, at one mean-value k-point, away from Γ, VASP relaxed 37 defect structures with PBEsol, and then, with r²SCAN, the best at each charge that the defect held. A relaxation stops, often at its first step in the second functional, once it is predicted to gain under 4 meV more in the first or 8 meV in the second, and that gain is counted. One that runs out of steps may have up to 50 meV left. The size correction (after Kumagai and Oba) uses a static permittivity taken as 14 to 20 by axis. In our DFT code's perturbation theory with r²SCAN a polar vibration is too near zero in frequency to fix the permittivity, and that vibration is taken as real and very soft.", "VASP then ran HSE06 on five of the defect's structures and on the perfect cell, with the atoms held. Those are the states that were stable in r²SCAN or might become so, and the hybrid hasn't tested any other charge. The valence-band top is the perfect cell's highest level, moved by r²SCAN's step from its k-point to the true top, and the gap of 1.7 eV is HSE06's by our DFT code.", "A carrier that is widely spread in r²SCAN isn't shown to be localised in the hybrid. In so small a cell its exchange with itself and the size correction then make its level too deep, so that isn't settled. In our tests such acceptors came out 0.15 to 0.35 eV deeper than measured.", "As the Fermi level rises through the gap, the defect's charge seems to go from +1 to 0, then −1, then −3. (+1/0) isn't settled, and came out 0.07 eV above the valence-band top and 1.63 eV below the conduction-band bottom. (0/−1) isn't settled, and came out 0.10 eV above the valence-band top and 1.60 eV below the conduction-band bottom. (−1/−3) isn't settled: at a charge of −2, the search for a trapped hole found only one that has at most a quarter of its orbital on any one atom, and whose depth this method can't give. Whatever that state's energy, the charges −1 and −3 cross 0.36 eV above the valence-band top and 1.34 eV below the conduction-band bottom. The charge of −1 may not be stable at all, since the state at a charge of −2 may lie lower.", "Counting from the valence-band top, the study from r²SCAN's energies, in the same gap, has (0/−1) not settled; (−1/−3) unsettled at 0.46 eV. Not all of that study's levels are settled.", "At a charge of −3, one Ag atom nearby moves 1.3 Å towards the site, and then has 4 Se at 2.55 to 2.98 Å, 2 Ag at 2.89 to 2.97 Å and 1 Sc at 3.08 Å, while one other Ag atom moves 1.2 Å towards the site. At a charge of −1, with two unpaired electrons, one Ag atom nearby moves 1.3 Å towards the site, and then has 4 Se at 2.53 to 2.90 Å and 2 Ag at 2.93 Å, while one other Ag atom moves 1.2 Å towards the site. At a charge of 0, with one unpaired electron and 50% of the atoms' spin on three Se and one Ag, one Ag atom nearby moves 1.2 Å towards the site, and then has 4 Se at 2.50 to 3.02 Å and 1 Ag at 2.89 Å, and two Se have formed a bond of 2.41 Å. At a charge of +1, one Se atom nearby moves 2.2 Å, into the empty site, and then has 3 Se at 2.46 to 2.87 Å.", "No charge more positive than +1 was calculated, though one was stable low in the gap for most such vacancies that we took further, so a level may be missing. Each charge's spin was chosen at a k-point that splits degenerate levels, and in PBEsol unless another came close there, so a higher one may be the true one. At a charge of +1 it has in effect become Se on Sc's site beside a vacancy of Se. No barrier to that change was calculated, so a plain vacancy may persist, with other levels. Only the nearest neighbours are listed, so longer bonds may be left out."], "on_the_method": {"known_error": "This sort of defect wasn't checked systematically, but donors' levels deeper than 0.1 eV were 0.3 eV from measured ones on average, and anion vacancies' 0.5 eV."}}, "run_times": {"this_property": ["Our DFT code, r²SCAN single point (24 atoms, 20 k-points): 30 s on 4 vCPUs (Intel Xeon).", "Our DFT code, HSE06 single point (24 atoms, 32 k-points): 5.2 min on 32 vCPUs (Intel Xeon).", "Our DFT code, r²SCAN single point with band energies (24 atoms, 63 k-points, bands at 4 k-points): 23 s on 16 vCPUs (Intel Xeon).", "Our DFT code, r²SCAN DFPT Γ-point phonons, permittivity and Born charges with their ground state (24 atoms, 48 k-points, further k-points of its own for the field's response): 8.2 min on 16 vCPUs (Intel Xeon).", "pydefect, finite-size charge corrections, 50 runs: 2 to 5 s each on 4 vCPUs, summing to 2.5 min.", "Its runs, timed or not, include those on the perfect crystal, and the semilocal search for the defect's structures."]}}